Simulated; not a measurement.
{"formula": "K2ThF6", "space_group": "P-62m", "property": "dielectric response", "method": {"name": "r²SCAN perturbation theory, at 0 K", "program": "dft", "known_error": "In our tests against measurements, in r²SCAN, electronic permittivities of main-group and closed-shell compounds were typically 4% too high (65 crystals), and static ones under 20 were 4% off (85, mostly measured at room temperature)."}, "notes": ["The indices and the reflectance, at normal incidence, hold well below the gap and above the vibrations, and the polarisability is by Clausius and Mossotti's relation. A single permittivity is a mean over directions, and the single index and the reflectance follow from the mean electronic permittivity. The principal indices are listed lowest first, and the birefringence is their spread.", "Tensors have x along a and y in the plane of a and b, and a Born tensor is that of the atom at its site's listed position, with a row for each direction of the field. An element's sites are numbered in the structure's order.", "The listed frequencies are harmonic, at Γ and transverse, with each degenerate set given once. Stability away from Γ wasn't calculated.", "The static permittivity is for a cell that keeps its shape, so it leaves out any part from a piezoelectric strain.", "The values leave out spin–orbit coupling.", "The remaining notes are on the crystal's structure and ground state.", "The gap of a halide in r²SCAN is typically 25 to 35% too narrow, by our tests."], "caution": "The crystal's structure or ground state is in some doubt; see the notes after the results.", "structure": {"cell": {"a": 6.56, "c": 3.819}, "sites": [["K", "2c", "1/3", "2/3", 0], ["Th", "1b", 0, 0, 0.5], ["F", "3f", 0.2298, 0, 0], ["F", "3g", 0.6506, 0, 0.5]], "relaxed_in": "r²SCAN", "starting_structure": "a calculated one from the Materials Project"}, "values": {"static_permittivity": 8.04, "electronic_permittivity": 2.26, "ionic_permittivity": 5.78, "refractive_index": 1.5, "principal_refractive_indices": [1.491, 1.491, 1.527], "birefringence": 0.036, "reflectance_below_the_gap": 0.04, "electronic_polarisability_Å3_per_formula_unit": 10.0, "static_permittivity_tensor": [[5.85, 0, 0], [0, 5.85, 0], [0, 0, 12.4]], "electronic_permittivity_tensor": [[2.22, 0, 0], [0, 2.22, 0], [0, 0, 2.33]], "born_charges_e": [{"site": "K", "mean": 1.21, "tensor": [[1.28, 0.03, 0], [-0.03, 1.28, 0], [0, 0, 1.07]]}, {"site": "Th", "mean": 4.94, "tensor": [[4.46, 0, 0], [0, 4.46, 0], [0, 0, 5.89]]}, {"site": "F1", "mean": -1.27, "tensor": [[-1.28, 0, 0], [0, -0.74, 0], [0, 0, -1.78]]}, {"site": "F2", "mean": -1.19, "tensor": [[-1.87, 0, 0], [0, -0.8, 0], [0, 0, -0.89]]}], "infrared_active_frequencies_cm-1": [82, 146, 161, 163, 184, 276, 279, 319, 335], "permittivity_that_each_adds": [0.39, 0.36, 0.57, 2.69, 0.03, 0.91, 0.28, 0.0, 0.55], "other_optical_frequencies_cm-1": [68, 131, 183, 264, 274, 342, 446], "highest_polar_longitudinal_frequency_cm-1": 440}, "measured": ["Measured on K2ThF6 (phase not stated): refractive index 1.463 (at 589 nm, least principal value).", "Measured on K2ThF6 (phase not stated): refractive index 1.488 (at 589 nm, middle principal value)."], "ground_state": {"method": "r²SCAN", "program": "dft", "energy_above_hull_meV_per_atom": 0, "magnetic_order": "none"}, "notes_on_the_results": {"notes": ["Of the 5.78 that the ions add to the mean permittivity, 2.69 comes from the vibration at 163 cm⁻¹ (kinetic energy 74% F and 24% Th), 0.91 from that at 276 cm⁻¹ (82% F and 16% Th) and 0.57 from that at 161 cm⁻¹ (83% K and 13% Th). The lowest vibration that adds 0.1 or more is at 82 cm⁻¹ (79% K and 19% Th), and adds 0.39. The polar vibrations' mean frequency, weighted by what each adds and taken over inverse squares, is 162 cm⁻¹.", "The lowest optical vibration's kinetic energy is 100% K, and the highest one's 100% F.", "The remaining notes are on the crystal's structure and ground state.", "Learned potentials relaxed some other structures of this formula and put them higher, and DFT didn't calculate them, so one may still be lower."]}, "run_times": {"this_property": ["r²SCAN DFPT Γ-point phonons, permittivity and Born charges with their ground state (9 atoms, 96 k-points, further k-points of its own for the field's response): 13 s on 16 vCPUs (AMD EPYC)."]}}